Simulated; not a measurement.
{"property": "binding energies and charge levels of a defect pair", "host": "silicon", "formula": "Si", "space_group": "Fd-3m", "defect": "Au on a site of Si next to C on a site of Si", "symbol": "Au_Si–C_Si", "method": "The defects' values and the gaps are calculated by DFT, and not measured. The main ones are the hybrid HSE06's, with r²SCAN's beside them where those were obtained. The program is the DFT code, a plane-wave PAW code, at 420 eV, with one mean-value k-point in each supercell. In every functional the cell is held at r²SCAN's lattice, and the host's sites and the distances between them are r²SCAN's. At each charge r²SCAN relaxed many starts in the small cell (sites, bonds made or broken, spins and random moves), and the best of those in the main cell. HSE06 then relaxed the best few at the charges that might be stable, with further starts where a carrier might settle on one atom. In the main cell the lowest states' energies add r²SCAN's change from that k-point to a 2×2×2 mesh. Charged cells have Kumagai and Oba's correction (Phys. Rev. B 89, 195205), by our own code, with the static permittivity. Band edges are the perfect crystal's in the same functional, a hybrid's from a coarse mesh plus r²SCAN's change to a fine one, and they aren't shifted to the measured gap. As a check of the size, r²SCAN's lowest structures were relaxed again in the large cell. There is no spin–orbit coupling, dispersion term or vibrational energy. Each run's spin is collinear and fixed. Open shells with no net spin were tried only on dangling bonds in a covalent crystal, or where some moments had turned over by themselves. Holes on separate anions were mostly tried only with parallel spins, so their net spin is undecided.", "known_error": "Against 60 measured levels of pairs, most of them in Si and none a deep one in an oxide, this method's HSE06 missed by 0.09 eV on average and by at most 0.42, so close levels or spins may be in the wrong order, and 14 of the 60 came out metastable or at or beyond a band's edge. Against 18 measured binding energies HSE06 missed by 0.21 eV on average and by at most 0.74, nearly always binding too strongly. Other functionals' values weren't checked against measurements. Levels in wide-gap oxides and nitrides are probably less sure, since they move with the share of exact exchange. The large cell moved about 95% of r²SCAN's levels and bindings by 0.09 eV or less, though it tends to move a layered host's further. Searching 61 defects again, with three times the random moves, found a lower state in HSE06 for 5 of them, by 0.2 to 0.5 eV, and at 7 of 183 stable charges.", "definitions": "The two parts are nearest neighbours of their kinds of site, and an interstitial lies beside its partner or on an atom beside it. A binding energy is the separate parts' energy less the pair's, so it's positive where they attract. At a fixed charge the parts share it in the cheapest way that their counted states allow, which may leave a hole (h⁺) or an electron (e⁻) to the crystal. At a given Fermi level each has its own stable charge, and electrons come and go at that level. A neutral defect is the lowest of its neutral state and its charged ones with their carriers given to the crystal, at the band's edge or self-trapped. Each charge has the lowest sites, shape and spin that were found for it, so a level may join states on unlike sites. Levels are thermodynamic. Stable charges, structures and unlabelled values are HSE06's. A level at or just beyond an edge is of a localised state, and may lie inside the real gap, above all where HSE06's is too narrow. Another functional's values are for the same charges, from its own valence band, and may lie outside its own gap. They're left out where no such state was obtained in it, or its lowest isn't counted. A state isn't counted if a carrier has over 30% of its weight spread on the far half of the atoms, so shallow, hydrogen-like levels are missing, and such a donor or acceptor shows as charged across the gap. Nor is one in which the host breaks down at an extreme charge, by joining its anions with more holes than the parts bring or by further atoms leaving their sites, though most that have a milder charge's shape do count, as do most pairs with v_O at +2. Such states weren't searched in full. A state's energy is its cell's less the perfect cell's, with its electrons exchanged at the valence band's top and no reservoir for its atoms. Its nearest atoms are in Å from its middle. An atom's moment is the spin in its share of the cell, which can be a neighbour's dangling bond's. A small v is a vacancy.", "notes_with_values_in_HSE06_unless_they_name_another_method": ["Some of these results are doubtful; see the notes after them."], "band_gap_eV": {"HSE06": 1.14, "r2SCAN": 0.77}, "binding_energies": {"at_fixed_charge": [{"reaction": "Au_Si(+1) + C_Si(0) → Au_Si–C_Si(+1)", "binding_eV": {"HSE06": 0.51, "r2SCAN": 0.42, "r2SCAN_in_the_large_cell": 0.38}}, {"reaction": "Au_Si(0) + C_Si(0) → Au_Si–C_Si(0)", "binding_eV": {"HSE06": 0.44, "r2SCAN": 0.4, "r2SCAN_in_the_large_cell": 0.39}}, {"reaction": "Au_Si(-1) + C_Si(0) → Au_Si–C_Si(-1)", "binding_eV": {"HSE06": 0.52, "r2SCAN": 0.49, "r2SCAN_in_the_large_cell": 0.47}}], "by_fermi_level_in_HSE06": [{"fermi_level": "the valence band's top", "reaction": "Au_Si(+1) + C_Si(0) → Au_Si–C_Si(+1)", "binding_eV": {"HSE06": 0.51}}, {"fermi_level": "mid-gap", "reaction": "Au_Si(0) + C_Si(0) → Au_Si–C_Si(0)", "binding_eV": {"HSE06": 0.44}}, {"fermi_level": "the conduction band's bottom", "reaction": "Au_Si(-1) + C_Si(0) → Au_Si–C_Si(-1)", "binding_eV": {"HSE06": 0.52}}], "between_neutral_defects_in_HSE06": {"binding_eV": {"HSE06": 0.44}, "with_their_carriers_in_the_crystal": []}}, "stable_charges_in_HSE06": [1, 0, -1], "charge_transition_levels": [{"transition": "(+1/0)", "above_valence_band_eV": {"HSE06": 0.25, "r2SCAN": 0.1, "r2SCAN_in_the_large_cell": 0.1}, "below_conduction_band_in_HSE06_eV": 0.89}, {"transition": "(0/-1)", "above_valence_band_eV": {"HSE06": 0.61, "r2SCAN": 0.42, "r2SCAN_in_the_large_cell": 0.43}, "below_conduction_band_in_HSE06_eV": 0.54}], "levels_at_or_just_beyond_an_edge_in_HSE06": [{"transition": "(-1/-2)", "above_valence_band_eV": {"HSE06": 1.17, "r2SCAN": 0.94, "r2SCAN_in_the_large_cell": 0.91}, "below_conduction_band_in_HSE06_eV": -0.02}], "parts_alone": {"Au_Si": {"stable_charges_in_HSE06": [1, 0, -1], "charge_transition_levels": [{"transition": "(+1/0)", "above_valence_band_eV": {"HSE06": 0.19, "r2SCAN": 0.08, "r2SCAN_in_the_large_cell": 0.1}, "below_conduction_band_in_HSE06_eV": 0.96}, {"transition": "(0/-1)", "above_valence_band_eV": {"HSE06": 0.68, "r2SCAN": 0.52, "r2SCAN_in_the_large_cell": 0.51}, "below_conduction_band_in_HSE06_eV": 0.46}], "levels_at_or_just_beyond_an_edge_in_HSE06": [{"transition": "(+2/+1)", "above_valence_band_eV": {"HSE06": -0.08, "r2SCAN": -0.15, "r2SCAN_in_the_large_cell": -0.1}, "below_conduction_band_in_HSE06_eV": 1.23}, {"transition": "(-1/-2)", "above_valence_band_eV": {"HSE06": 1.18, "r2SCAN": 0.94, "r2SCAN_in_the_large_cell": 0.93}, "below_conduction_band_in_HSE06_eV": -0.04}]}, "C_Si": {"stable_charges_in_HSE06": [0], "charge_transition_levels": []}}, "states": [{"method": "HSE06, with r²SCAN's change to the finer mesh in its energy", "charge": 1, "stable_for_fermi_levels_eV": [0.0, 0.25], "net_spin_μB": 0, "structure": "One Au lies 0.47 Å from a 4-fold site of Si, with 1 C at 2.19 Å and 3 Si at 2.48 to 2.53 Å. One C lies 0.30 Å from a 4-fold site of Si, with 3 Si at 1.94 to 1.95 Å and 1 Au at 2.19 Å. Those two atoms are 2.19 Å apart.", "energy_eV": {"HSE06": -12127.691}, "of_which_Kumagai_Oba_correction_eV": 0.106, "nearest_atoms": ["Au -0.65 0.61 0.64", "C 0.65 -0.61 -0.64", "Si 1.70 0.63 -1.70", "Si 1.69 -1.67 0.62", "Si -0.62 -1.67 -1.69", "Si -2.27 -0.32 2.27", "Si -2.28 2.25 -0.37", "Si 0.37 2.25 2.28"], "next_state_found": {"method": "HSE06", "higher_by_eV": {"HSE06": 0.25}, "net_spin_μB": 2, "structure": "One Au lies 0.43 Å from a 4-fold site of Si, with 1 C at 2.26 Å and 3 Si at 2.47 to 2.52 Å. One C lies 0.33 Å from a 4-fold site of Si, with 3 Si at 1.93 Å and 1 Au at 2.26 Å. Those two atoms are 2.26 Å apart. Its largest moments, in μB, are 0.29 on Si, 0.21 on Au and 0.11 on C."}}, {"method": "HSE06, with r²SCAN's change to the finer mesh in its energy", "charge": 0, "stable_for_fermi_levels_eV": [0.25, 0.61], "net_spin_μB": 1, "structure": "One Au lies 0.45 Å from a 4-fold site of Si, with 1 C at 2.22 Å and 3 Si at 2.47 to 2.52 Å. One C lies 0.31 Å from a 4-fold site of Si, with 3 Si at 1.93 Å and 1 Au at 2.22 Å. Those two atoms are 2.22 Å apart. Its largest moments, in μB, are 0.28 on Si and 0.18 on Au.", "energy_eV": {"HSE06": -12127.439}, "of_which_Kumagai_Oba_correction_eV": 0, "nearest_atoms": ["Au 0.65 -0.63 0.64", "C -0.65 0.63 -0.64", "Si -1.70 -0.62 -1.67", "Si 0.61 1.67 -1.67", "Si -1.70 1.67 0.62", "Si 2.29 -2.20 -0.34", "Si 2.29 0.34 2.20", "Si -0.42 -2.25 2.25"], "next_state_found": {"method": "HSE06", "higher_by_eV": {"HSE06": 0.43}, "net_spin_μB": 3, "structure": "One Au lies 0.37 Å from a 4-fold site of Si, with 1 C at 2.33 Å and 3 Si at 2.46 to 2.47 Å. One C lies 0.35 Å from a 4-fold site of Si, with 3 Si at 1.92 to 1.93 Å and 1 Au at 2.33 Å. Those two atoms are 2.33 Å apart. Its largest moments, in μB, are 0.44 on Au, 0.28 on Si, 0.27 on Si, 0.27 on Si and 0.23 on C."}}, {"method": "HSE06, with r²SCAN's change to the finer mesh in its energy", "charge": -1, "stable_for_fermi_levels_eV": [0.61, 1.14], "net_spin_μB": 2, "structure": "One C lies 0.33 Å from a 4-fold site of Si, with 3 Si at 1.92 Å and 1 Au at 2.26 Å. One Au lies 0.43 Å from a 4-fold site of Si, with 1 C at 2.26 Å and 3 Si at 2.45 to 2.47 Å. Those two atoms are 2.26 Å apart. Its largest moments, in μB, are 0.38 on Au, 0.26 on Si, 0.26 on Si and 0.24 on Si.", "energy_eV": {"HSE06": -12126.833}, "of_which_Kumagai_Oba_correction_eV": 0.081, "nearest_atoms": ["C 0.66 -0.64 -0.66", "Au -0.66 0.64 0.66", "Si 1.67 0.63 -1.67", "Si 1.67 -1.66 0.62", "Si -0.62 -1.66 -1.67", "Si -2.23 -0.38 2.23", "Si -2.23 2.23 -0.39", "Si 0.39 2.23 2.23"], "next_state_found": {"method": "HSE06, with r²SCAN's change to the finer mesh in its energy", "higher_by_eV": {"HSE06": 0.12}, "net_spin_μB": 0, "structure": "One Au lies 0.41 Å from a 4-fold site of Si, with 1 C at 2.27 Å and 3 Si at 2.43 to 2.46 Å. One C lies 0.32 Å from a 4-fold site of Si, with 3 Si at 1.91 to 1.92 Å and 1 Au at 2.27 Å. Those two atoms are 2.27 Å apart."}}, {"method": "HSE06, with r²SCAN's change to the finer mesh in its energy", "charge": -2, "stable_for_fermi_levels_eV": null, "net_spin_μB": 1, "structure": "One Au lies 0.41 Å from a 4-fold site of Si, with 1 C at 2.29 Å and 3 Si at 2.43 to 2.44 Å. One C lies 0.35 Å from a 4-fold site of Si, with 3 Si at 1.90 to 1.91 Å and 1 Au at 2.29 Å. Those two atoms are 2.29 Å apart. Its largest moments, in μB, are 0.20 on Au, 0.18 on Si and 0.17 on Si.", "energy_eV": {"HSE06": -12125.665}, "of_which_Kumagai_Oba_correction_eV": 0.357}, {"method": "HSE06, with r²SCAN's change to the finer mesh in its energy", "charge": -3, "stable_for_fermi_levels_eV": null, "net_spin_μB": 0, "structure": "One Au lies 0.42 Å from a 4-fold site of Si, with 1 C at 2.32 Å and 3 Si at 2.41 Å. One C lies 0.39 Å from a 4-fold site of Si, with 3 Si at 1.89 Å and 1 Au at 2.32 Å. Those two atoms are 2.32 Å apart.", "energy_eV": {"HSE06": -12124.161}, "of_which_Kumagai_Oba_correction_eV": 0.822}], "search": {"charges_tried": [-5, -4, -3, -2, -1, 0, 1, 2, 3], "r2SCAN_relaxations_in_the_small_cell": 355, "r2SCAN_relaxations_in_the_main_cell": 22, "HSE06_relaxations": 9}, "host_crystal": {"lattice": "relaxed in r²SCAN", "primitive_cell_Å": ["0.0000 2.7221 -2.7221", "-2.7221 -2.7221 0.0000", "0.0000 2.7221 2.7221"], "atoms_Å": ["Si -2.0415 0.6805 -2.0416", "Si -0.6805 2.0416 2.0416"], "static_permittivity_in_r2SCAN_xx_yy_zz": [11.7, 11.7, 11.7], "supercells": {"small": {"atoms": 64, "nearest_image_Å": 10.9}, "main": {"atoms": 216, "nearest_image_Å": 16.3, "matrix": [[-3, -6, -3], [-3, 0, 3], [-3, 0, -3]], "k_point": [0.23, -0.23, -0.25]}, "large": {"atoms": 512, "nearest_image_Å": 21.8}}}, "notes_on_the_results": {"notes_with_values_in_HSE06_unless_they_name_another_method": ["Au_Si(+1) has another spin within 0.1 eV, so its spin is undecided.", "Au_Si(0) has another spin within 0.1 eV, so its spin is undecided.", "Au_Si(-1) has another spin within 0.1 eV, so its spin is undecided."]}, "run_times": ["search of many r²SCAN relaxations, four at a time, in the small cell, 13 runs (64 atoms): 519 to 1,202 s each on 16 vCPUs (AMD EPYC).", "r²SCAN relaxation, in the main cell, 26 runs: 70 to 466 s each on 8 vCPUs (AMD EPYC, Intel Xeon).", "HSE06 band edges, in the primitive cell (2 atoms): 7 s on 32 vCPUs (AMD EPYC).", "r²SCAN band edges, in the primitive cell, 2 runs (2 atoms): 6 to 14 s each on 32 vCPUs (AMD EPYC).", "HSE06 relaxation, in the main cell, 10 runs: 7 to 19 s each on one H100.", "r²SCAN single point, in the main cell on 2×2×2 k-points, 18 runs: 87 to 291 s each on 16 vCPUs (AMD EPYC).", "r²SCAN single point, in the main cell, 7 runs: 61 to 145 s each on 8 vCPUs (AMD EPYC).", "r²SCAN relaxation, in the large cell: 113 s on 32 vCPUs (AMD EPYC).", "r²SCAN relaxation, in the large cell, 5 runs: 10 to 19 s each on one H100."]}